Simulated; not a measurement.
{"material": "amorphous Si₈₀Mg₁₅B₅ oxynitride with 18% N", "family": "silicate glasses and oxynitrides", "design": {"base": "Si", "second": "B", "second_percent": 5, "third": "Mg", "third_percent": 15, "fourth": null, "fourth_percent": 0, "nitrogen": 18}, "nominal_atomic_percent": {"B": 1.87, "Mg": 5.61, "N": 11.27, "O": 51.34, "Si": 29.91}, "method": "One cell of this glass, which learned potentials quenched from the melt and DFT then relaxed. One cell's values scatter about the glass's. Springs kept the hot anions from pairing. So fast a quench leaves more disorder than a real glass has, and the composition may really crystallise or unmix. VASP then calculated the cells in r²SCAN+rVV10 at one k-point, without spin. A cell counts as relaxed if no force is over 0.15 eV/Å. A learned potential proposes how the ions follow a strain or a field, and directions in which it slides are pinned. That can leave one cell's modulus a fifth too high. The moduli are Voigt's averages, an upper bound. Neighbours are counted within 1.32 times the cation's usual distance to its three nearest anions, and their means are over the cations. The mean bond length averages each kind of bond's median. The formation energy is from the elements' crystals and molecules, whose runs had their own cutoff and k-meshes, with no correction. The electrons' responses are plain r²SCAN's. The spectrum is of independent electrons on a finer mesh, with the empty bands raised by HSE06's shift. Tauc's line is fitted where α is 30,000 to 200,000 per cm, and no gap is given where it ends well below the cells' lowest transitions. The index is at 633 nm, from ε∞ in a finite field, with that spectrum's dispersion.", "check_against_measurements": {"summary": "Against measurements on dense films and bulk glasses of oxides and oxynitrides, this method's mean error, and its root-mean-square error in a change, were: density 1% low and 5% (45 cases); Young's modulus 18% low and 21% (29 cases); index 1% high and 3% (34 cases); dielectric constant κ 3% low and 37% (76 cases); Tauc gap 13% low and 23% (31 cases, and 1 with no value). Over amorphous materials of all sorts, they were 1% high and 2% for 50 bond lengths, and 1% high and 13% for 53 coordination numbers. No formation energy or thermal conductivity was compared.", "properties": {"density": {"bar": "met", "least_change_taken_as_resolved": "12%"}, "Young's modulus": {"bar": "missed, with an error in a change of 21% (23% among films), against a bar of 11% and 64% for predicting no change", "least_change_taken_as_resolved": "26%"}, "refractive index": {"bar": "missed, with an error in a change of 4.1% among films, against a bar of 3.5% and 19% for predicting no change", "least_change_taken_as_resolved": "7%"}, "dielectric constant κ": {"bar": "missed, with an error in a change of 37% (45% among films), against a bar of 15% and 90% for predicting no change", "least_change_taken_as_resolved": "45%"}, "Tauc gap": {"bar": "missed, with an error in a change of 23%, against a bar of 9% and 39% for predicting no change", "least_change_taken_as_resolved": "26%"}, "mean bond length": {"bar": "missed, with an error in a change of 2.7% among films, against a bar of 2% and 22% for predicting no change", "least_change_taken_as_resolved": "4%"}, "mean coordination number": {"bar": "missed, with an error in a change of 13% (15% among films), against a bar of 10% and 69% for predicting no change", "least_change_taken_as_resolved": "17%"}}}, "atoms_in_the_cell": {"B": 2, "Mg": 6, "N": 12, "O": 53, "Si": 31}, "density_g_per_cm3": 2.581, "youngs_modulus_gpa": 116.616, "mean_coordination": 4.128, "mean_bond_length_angstrom": 1.722, "formation_energy_ev_per_atom": -2.548, "bulk_modulus_gpa": 70.793, "shear_modulus_gpa": 47.581, "failures": [], "structure_from_the_learned_potential": {"cubic_cell_side_angstrom": 11.003, "positions_angstrom": {"B": [[6.6, 7.74, 10.74], [8.609, 7.44, 9.548]], "Mg": [[0.069, 0.279, 1.25], [7.877, 10.362, 9.158], [5.994, 9.259, 2.386], [10.599, 6.562, 7.894], [8.054, 4.925, 8.275], [9.213, 8.908, 1.341]], "N": [[8.385, 1.113, 8.263], [8.803, 8.319, 5.779], [4.849, 4.203, 10.448], [4.545, 0.173, 7.219], [7.415, 1.008, 10.64], [0.986, 2.081, 0.657], [3.236, 6.755, 6.238], [1.992, 8.402, 4.125], [0.447, 3.03, 8.592], [7.975, 8.296, 10.48], [6.956, 9.543, 7.598], [5.655, 8.215, 0.652]], "O": [[7.579, 2.076, 2.154], [6.342, 6.529, 10.0], [0.869, 10.662, 2.892], [3.87, 6.278, 8.971], [4.684, 1.495, 10.97], [2.821, 8.421, 0.907], [5.126, 3.035, 6.079], [0.106, 9.239, 0.704], [1.558, 7.1, 8.185], [9.849, 6.343, 1.484], [7.463, 3.375, 7.049], [1.667, 5.642, 4.278], [7.961, 3.63, 9.656], [2.83, 0.324, 5.045], [6.795, 3.421, 4.17], [9.694, 2.406, 6.324], [1.689, 9.159, 9.72], [10.762, 8.776, 7.793], [2.534, 4.47, 7.662], [9.091, 10.904, 1.529], [6.22, 7.242, 6.343], [10.3, 4.699, 3.637], [7.753, 8.906, 3.061], [0.641, 3.865, 5.846], [4.414, 7.793, 2.865], [0.991, 6.847, 0.021], [4.494, 8.554, 7.834], [8.096, 4.581, 2.138], [10.862, 4.456, 10.843], [8.302, 7.172, 8.157], [6.287, 10.907, 1.384], [0.36, 7.273, 5.886], [2.971, 1.457, 2.516], [2.92, 2.598, 9.459], [5.103, 1.368, 4.041], [5.555, 3.977, 1.996], [2.071, 9.917, 7.208], [4.002, 6.045, 1.045], [10.248, 8.511, 3.408], [8.533, 6.55, 3.777], [4.066, 10.204, 3.082], [2.28, 1.712, 7.086], [2.983, 3.771, 1.374], [1.315, 3.193, 3.283], [9.747, 6.628, 9.807], [7.254, 1.308, 5.646], [4.517, 8.81, 5.167], [0.047, 9.885, 5.346], [9.773, 1.963, 10.472], [5.43, 2.425, 8.611], [5.57, 10.324, 9.655], [9.834, 4.882, 7.446], [5.857, 4.942, 8.032]], "Si": [[5.834, 0.381, 10.829], [8.345, 2.085, 9.648], [4.213, 7.612, 1.221], [1.423, 8.841, 8.192], [2.077, 2.918, 8.132], [1.85, 6.999, 5.125], [2.816, 6.059, 7.773], [6.066, 2.225, 4.99], [4.359, 4.488, 1.05], [10.433, 8.668, 6.168], [8.741, 8.129, 4.04], [3.671, 0.684, 3.712], [7.477, 8.148, 6.949], [4.459, 2.663, 9.875], [9.226, 5.508, 2.776], [0.732, 4.294, 4.277], [10.63, 6.002, 0.094], [5.216, 5.518, 9.452], [3.017, 0.281, 6.697], [8.242, 1.879, 6.823], [3.61, 8.831, 3.834], [0.118, 2.866, 10.415], [1.992, 2.602, 1.899], [5.357, 9.992, 7.985], [6.981, 3.514, 2.579], [10.614, 3.505, 7.089], [1.378, 8.436, 0.158], [7.778, 0.753, 1.286], [4.645, 7.793, 6.412], [5.886, 3.409, 7.438], [0.584, 9.469, 3.836]]}}, "structure_relaxed_by_dft": {"cubic_cell_side_angstrom": 10.974, "positions_angstrom": {"B": [[6.588, 7.741, 10.705], [8.598, 7.426, 9.523]], "Mg": [[0.064, 0.269, 1.244], [7.833, 10.343, 9.149], [5.984, 9.224, 2.392], [10.564, 6.546, 7.863], [8.016, 4.926, 8.221], [9.178, 8.894, 1.332]], "N": [[8.353, 1.119, 8.246], [8.785, 8.314, 5.763], [4.843, 4.185, 10.434], [4.536, 0.181, 7.206], [7.379, 1.029, 10.624], [0.978, 2.058, 0.652], [3.227, 6.737, 6.227], [1.995, 8.381, 4.113], [0.437, 2.996, 8.564], [7.964, 8.292, 10.445], [6.937, 9.515, 7.583], [5.638, 8.211, 0.639]], "O": [[7.553, 2.08, 2.166], [6.339, 6.52, 9.965], [0.889, 10.642, 2.876], [3.851, 6.27, 8.973], [4.651, 1.477, 10.958], [2.816, 8.428, 0.932], [5.088, 3.013, 6.066], [0.094, 9.215, 0.7], [1.548, 7.085, 8.166], [9.827, 6.327, 1.481], [7.432, 3.365, 7.021], [1.654, 5.623, 4.253], [7.936, 3.644, 9.616], [2.832, 0.314, 5.019], [6.778, 3.429, 4.181], [9.665, 2.391, 6.29], [1.695, 9.141, 9.699], [10.728, 8.756, 7.784], [2.516, 4.462, 7.654], [9.073, 10.883, 1.531], [6.214, 7.205, 6.323], [10.269, 4.649, 3.603], [7.749, 8.873, 3.033], [0.639, 3.855, 5.831], [4.427, 7.764, 2.861], [1.013, 6.829, 0.029], [4.487, 8.523, 7.818], [8.046, 4.59, 2.121], [10.852, 4.443, 10.81], [8.296, 7.149, 8.127], [6.281, 10.87, 1.394], [0.361, 7.259, 5.876], [2.982, 1.445, 2.483], [2.911, 2.58, 9.431], [5.1, 1.363, 4.01], [5.507, 3.962, 2.021], [2.063, 9.894, 7.183], [3.979, 6.038, 1.035], [10.239, 8.486, 3.398], [8.525, 6.524, 3.788], [4.067, 10.171, 3.059], [2.272, 1.712, 7.049], [2.947, 3.77, 1.364], [1.323, 3.15, 3.29], [9.739, 6.619, 9.786], [7.228, 1.289, 5.623], [4.52, 8.791, 5.154], [0.056, 9.879, 5.33], [9.732, 1.967, 10.453], [5.424, 2.402, 8.598], [5.565, 10.298, 9.634], [9.801, 4.865, 7.427], [5.818, 4.926, 8.011]], "Si": [[5.813, 0.374, 10.818], [8.313, 2.096, 9.624], [4.206, 7.602, 1.214], [1.422, 8.819, 8.174], [2.066, 2.906, 8.105], [1.848, 6.975, 5.108], [2.81, 6.048, 7.763], [6.043, 2.217, 4.98], [4.329, 4.481, 1.054], [10.41, 8.665, 6.155], [8.733, 8.107, 4.03], [3.668, 0.676, 3.686], [7.464, 8.125, 6.926], [4.446, 2.647, 9.858], [9.199, 5.488, 2.767], [0.731, 4.268, 4.26], [10.618, 5.987, 0.096], [5.203, 5.507, 9.443], [3.012, 0.28, 6.674], [8.216, 1.87, 6.797], [3.612, 8.802, 3.82], [0.118, 2.85, 10.383], [1.983, 2.581, 1.89], [5.342, 9.966, 7.965], [6.946, 3.517, 2.586], [10.581, 3.487, 7.067], [1.382, 8.424, 0.168], [7.76, 0.763, 1.292], [4.643, 7.763, 6.393], [5.856, 3.393, 7.422], [0.597, 9.45, 3.823]]}}, "run_times": ["melt and quench on the learned potential PET-MAD-S 1.6 (with VASP's single points, to correct its pressure), 6 runs (99 to 104 atoms): 6,287 to 7,248 s each on 4 vCPUs (AMD EPYC).", "r²SCAN+rVV10 relaxation in VASP, 6 runs (99 to 104 atoms): 215 to 470 s each on 16 vCPUs (AMD EPYC, Intel Xeon).", "r²SCAN response to a field in VASP, 4 runs (99 to 104 atoms): 631 to 1,389 s each on 16 vCPUs (AMD EPYC, Intel Xeon).", "r²SCAN+rVV10 force constants in VASP, 4 runs (99 to 104 atoms): 561 to 647 s each on 16 vCPUs (AMD EPYC, Intel Xeon).", "r²SCAN+rVV10 elastic constants in VASP, 6 runs (99 to 104 atoms): 781 to 993 s each on 16 vCPUs (AMD EPYC).", "HSE06 levels in VASP, 4 runs (99 to 104 atoms): 117 to 209 s each on 16 vCPUs (AMD EPYC, Intel Xeon).", "r²SCAN optical spectrum in VASP, 4 runs (99 to 104 atoms): 510 to 813 s each on 16 vCPUs (AMD EPYC, Intel Xeon).", "r²SCAN response to a field in VASP (again, by damped steps, as the Born charges had missed their sum rule) (99 atoms): 3,323 s on 16 vCPUs (AMD EPYC)."]}